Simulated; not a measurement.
{"formula": "Cu3NbTe4", "space_group": "P-43m", "property": "point defect", "of": {"defect": "W on Nb's site"}, "method": {"name": "DD-RSH-CAM supercell at one k-point, with the atoms held where r²SCAN+rVV10 left them after a search in PBEsol, and corrected for its size", "program": "VASP 6.6.1, with our DFT code for the band gap and the permittivities, and pydefect 0.10.1 for the correction", "known_error": "Seventeen donors' levels were 0.19 eV from measured ones on average, but the six deeper than 0.1 eV were 0.4 off and the worst 1.7."}, "notes": ["Charges from +1 to −1 were calculated, in a supercell of 48 atoms whose images lie 10.2 Å apart. There, at one mean-value k-point, away from Γ, VASP relaxed eleven defect structures with PBEsol, and then, with r²SCAN+rVV10, the best at each charge that the defect held. A relaxation stops, often at its first step in the second functional, once it is predicted to gain under 4 meV more in the first or 8 meV in the second, and that gain is counted. One that runs out of steps may have up to 50 meV left. The size correction (after Kumagai and Oba) uses a static permittivity of 9.8.", "Each charge's spin was chosen at a k-point that splits degenerate levels, and in PBEsol unless another came close there, so a higher one may be the true one. Only the nearest neighbours are listed, so longer bonds may be left out.", "Spin–orbit coupling is left out, though it is strong in the 5d shell of W, so any level or spin that involves that shell is less sure.", "The remaining notes are on the crystal's structure and ground state.", "r²SCAN+rVV10 puts Cu's and Ag's filled d levels too high, so such a compound's gap is typically 0.6 to 1.1 eV too narrow, and can close."], "caution": "Some of these results are doubtful; see the notes after them.", "structure": {"cell": {"a": 5.906}, "sites": [["Cu", "3c", 0, 0.5, 0.5], ["Nb", "1b", 0.5, 0.5, 0.5], ["Te", "4e", 0.2408, 0.2408, 0.2408]], "relaxed_in": "r²SCAN+rVV10", "starting_structure": "a calculated one from the Materials Project"}, "values": {"host_band_gap_eV": 1.63, "stable_charges": [1, 0, -1], "further_charges_may_be_stable": true, "transition_levels": [{"charges": "+1/0", "above_valence_band_eV": 0.96, "below_conduction_band_eV": 0.67}, {"charges": "0/-1", "above_valence_band_eV": 1.41, "below_conduction_band_eV": 0.22}]}, "ground_state": {"method": "r²SCAN+rVV10", "program": "our DFT code", "energy_above_hull_meV_per_atom": 0, "magnetic_order": "none"}, "notes_on_the_results": {"notes": ["VASP then ran DD-RSH-CAM on four of the defect's structures and on the perfect cell, with the atoms held. Those are the states that were stable in r²SCAN or might become so, with any other spin that lay lowest in PBEsol but that neither of the two could hold, and the hybrid hasn't tested any other charge. The valence-band top is the perfect cell's highest level, moved by r²SCAN's step from its k-point to the true top, and the gap of 1.6 eV is DD-RSH-CAM's by our DFT code. These values leave out spin–orbit coupling, which narrows the ground state's gap by 0.08 eV. DD-RSH-CAM's share of exact exchange falls from 100% at short range to 11% at long range, which is the inverse of the crystal's electronic permittivity, and is half way between at 0.4 Å. Where a band edge is made of d levels whose shell isn't full, DD-RSH-CAM's gap can be far too wide: by 1 to 3 eV in the monoxides from MnO to NiO (Liu et al., 2020, J. Phys.: Condens. Matter 32, 015502). In our tests it is 0.7 eV too wide in TiO₂, whose shell is empty, and in LiCoO₂, whose cobalt has no moment, it is 6.5 eV where HSE06 gives 4.2. In our tests DD-RSH-CAM gives Cu₂O its measured gap, but makes those of CuCl, CuBr and CuI 0.5 to 0.8 eV too wide.", "As the Fermi level rises through the gap, the defect's charge goes from +1 to 0, then −1. (+1/0) lies 0.96 eV above the valence-band top and 0.67 eV below the conduction-band bottom. (0/−1) lies 1.41 eV above the valence-band top and 0.22 eV below the conduction-band bottom.", "Counting from the valence-band top, the study from r²SCAN+rVV10's energies, in HSE06's gap of 1.5 eV, has (+1/0) at 1.08 eV. That puts (+1/0) 0.44 eV below HSE06's conduction-band bottom.", "At a charge of +1, it has 4 Te at 2.60 Å and 6 Cu at 2.94 Å, where Nb had 4 Te at 2.65 Å and 6 Cu at 2.95 Å. At a charge of 0, with one unpaired electron and 78% of the atoms' spin on one W, it has 4 Te at 2.62 Å and 6 Cu at 2.95 Å, where Nb had 4 Te at 2.65 Å and 6 Cu at 2.95 Å. At a charge of −1, with two unpaired electrons and 73% of the atoms' spin on one W, it has 4 Te at 2.64 Å and 6 Cu at 2.95 Å, where Nb had 4 Te at 2.65 Å and 6 Cu at 2.95 Å.", "Where W has a partly filled d or f shell, its levels are less sure, since its structures and spins come from semilocal functionals, and a hybrid too can misplace such a shell. At a charge of −1 the extra electrons spread widely from each of the search's usual starting structures that settled in PBEsol, whose conduction band lies too low. So four distorted starting structures were relaxed again at a k-point where that band lies 0.18 eV higher. None gave a settled structure with those electrons localised in the gap. A DX centre isn't ruled out."]}, "run_times": {"this_property": ["Our DFT code, r²SCAN DFPT permittivity and Born charges with their ground state (8 atoms, 5×5×5 k-mesh, further k-points of its own for the field's response): 46 s on 4 vCPUs (AMD EPYC).", "Our DFT code, RPA@r²SCAN dielectric matrix at one q-point with its ground state (8 atoms, 4 k-points, 859 empty bands, 150 eV screening cutoff): 8 s on 16 vCPUs (AMD EPYC).", "Our DFT code, DD-RSH-CAM single point (8 atoms, 5×5×5 k-mesh): 43 s on 16 vCPUs (AMD EPYC).", "Our DFT code, DD-RSH-CAM's screened stand-in single point with band energies (8 atoms, 5×5×5 k-mesh, bands at 5 k-points): 2.2 min on 16 vCPUs (AMD EPYC).", "Our DFT code, r²SCAN single point, 2 runs (8 atoms): 13 s (256 k-points) and 15 s (54 k-points) on 4 vCPUs.", "Our DFT code, r²SCAN single point with band energies, 3 runs (8 atoms): from 7 s (54 k-points, bands at 19 k-points) to 11 s (5×5×5 k-mesh, bands at 4 k-points) on 4 vCPUs (Intel Xeon), summing to 26 s.", "Our DFT code, HSE06 single point with band energies (8 atoms, 5×5×5 k-mesh, bands at 5 k-points): 77 s on 16 vCPUs (AMD EPYC).", "Our DFT code, r²SCAN DFPT Γ-point phonons, permittivity and Born charges with their ground state (8 atoms, 5×5×5 k-mesh, further k-points of its own for the field's response): 90 s on 16 vCPUs (AMD EPYC).", "pydefect, finite-size charge corrections, 16 runs: 2 to 3 s each on 4 vCPUs, summing to 44 s.", "Its runs, timed or not, include those on the perfect crystal, and the semilocal search for the defect's structures."]}}